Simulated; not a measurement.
{"material": "amorphous In₅₈Si₂₅Mg₁₇ oxide", "nominal_atomic_percent": {"In": 22.83, "Mg": 6.69, "O": 60.63, "Si": 9.84}, "how_its_cells_were_made": "The learned potential PET-MAD-S 1.6 cooled 6 melts of about 101 atoms (starting temperature 3500 to 4200 K) at 78 to 92 K/ps, with its pressure corrected to DFT's, to 45% of their starting temperature, and then to 300 K in a few ps. VASP, in r²SCAN+rVV10 without spin, then relaxed each glass's atoms and volume at 0 K. Springs kept the hot anions from pairing. So fast a quench leaves more disorder than a real glass has, and the composition may really crystallise or unmix.", "cell": "Number 5 of 6. One cell's values scatter about the glass's.", "atoms_in_the_cell": {"In": 24, "Mg": 7, "O": 63, "Si": 10}, "structure": {"method": "A learned potential's quench, last relaxed in r²SCAN+rVV10 by our DFT code.", "cubic_cell_side_angstrom": 10.869, "positions_angstrom": {"In": [[9.88, 2.7, 1.83], [3.06, 9.07, 1.66], [4.49, 2.76, 10.0], [4.53, 0.46, 6.55], [9.24, 6.36, 1.62], [2.64, 0.54, 3.87], [0.88, 1.42, 9.92], [8.11, 0.64, 4.63], [0.02, 4.36, 7.68], [5.6, 10.86, 1.59], [2.4, 3.34, 5.23], [3.38, 5.25, 2.05], [10.62, 8.82, 4.02], [0.04, 5.47, 4.59], [6.23, 8.29, 7.39], [6.24, 5.19, 8.38], [3.49, 6.68, 9.9], [6.33, 7.65, 0.18], [6.18, 4.54, 1.12], [4.22, 10.56, 9.58], [9.23, 6.92, 9.43], [5.46, 3.49, 4.96], [9.61, 9.48, 7.34], [5.86, 6.6, 4.6]], "Mg": [[0.03, 10.73, 1.79], [1.1, 7.51, 7.05], [7.71, 0.86, 10.33], [8.43, 3.72, 9.76], [8.4, 6.16, 6.57], [2.52, 2.14, 1.36], [10.67, 2.07, 4.81]], "O": [[1.38, 9.85, 3.01], [2.21, 5.26, 3.97], [5.49, 7.15, 9.14], [4.77, 9.22, 0.22], [3.93, 7.2, 5.01], [9.36, 1.62, 6.3], [8.31, 7.92, 7.68], [10.65, 4.68, 1.2], [1.91, 2.46, 3.34], [4.86, 6.21, 0.77], [3.9, 4.62, 6.16], [6.36, 3.85, 10.04], [6.28, 8.63, 5.15], [10.02, 6.88, 3.44], [7.26, 2.82, 4.08], [5.36, 9.98, 7.97], [9.7, 3.8, 3.73], [1.58, 3.37, 10.54], [5.08, 1.9, 8.09], [9.67, 9.31, 2.12], [6.3, 0.02, 3.68], [0.35, 0.77, 7.98], [0.6, 1.55, 1.13], [10.6, 7.48, 0.28], [10.1, 2.73, 8.79], [7.51, 7.92, 1.97], [10.43, 6.16, 6.59], [6.49, 3.66, 6.8], [0.75, 9.46, 6.55], [2.98, 1.24, 10.21], [0.41, 3.73, 5.67], [7.86, 4.68, 2.26], [2.69, 7.26, 2.62], [7.63, 10.64, 1.18], [5.21, 4.96, 3.4], [7.92, 5.97, 10.86], [0.04, 5.35, 9.53], [4.04, 2.0, 5.12], [4.15, 4.68, 8.89], [9.18, 9.72, 5.27], [4.04, 10.13, 4.91], [0.4, 10.14, 10.72], [2.27, 8.39, 10.49], [6.63, 1.03, 6.24], [8.21, 8.71, 10.53], [6.33, 6.38, 6.64], [0.09, 8.23, 8.76], [1.42, 0.97, 5.59], [2.04, 3.7, 7.65], [5.69, 1.0, 10.6], [3.53, 0.35, 1.95], [2.81, 10.79, 7.66], [2.56, 6.38, 7.88], [8.57, 2.41, 0.31], [4.2, 3.44, 1.19], [7.83, 5.42, 4.78], [8.42, 5.16, 8.31], [2.14, 5.72, 0.37], [8.93, 0.08, 8.64], [4.96, 8.92, 2.77], [9.75, 1.1, 3.34], [7.79, 2.14, 8.45], [1.29, 7.45, 4.99]], "Si": [[9.4, 1.5, 7.92], [5.4, 9.59, 4.16], [0.86, 4.78, 10.83], [2.61, 6.9, 4.21], [6.55, 2.16, 7.41], [8.12, 4.17, 3.79], [8.33, 9.17, 1.26], [0.6, 8.59, 10.31], [3.15, 4.86, 7.59], [1.38, 0.05, 6.93]]}}, "density": {"method": "The volume that VASP's r²SCAN+rVV10 gave after the learned potential's quench.", "known_error": "It was 4% from the measured density (root mean square) in 45 oxide glasses and dense films.", "g_per_cm3": 5.45}, "thermal_conductivity": {"method": "Calculated by the harmonic theory of Allen and Feldman, in r²SCAN+rVV10 without spin, by our plane-wave PAW DFT code. That relaxed the cell's atoms again at its volume, to 0.003 eV/Å, and found its force constants by perturbation theory, at 500 eV and Γ. They were interpolated to 4×4×4 wavevectors, with the long-ranged forces of the Born charges. A mode's diffusivity sums its couplings to the others by the heat flux, and we gave that sum's delta function a Gaussian's standard deviation of 1.1 meV, which is four spacings of the lower half of the modes. The modes have Bose–Einstein statistics, and the structure is frozen at every temperature. Anharmonicity, the long free paths of sound waves, any electrons' heat and a film's interfaces are left out.", "known_error": "It usually reads low, and it failed its check on films. For about 55 bulk oxide glasses at room temperature, it gave a median 0.8 of the measured value, and 0.65 to 1.1 for eight in ten. About a quarter of those were measured as diffusivities, which we multiplied by our own heat capacities. For 19 oxide and nitride films the median was 0.8 too, but that range was 0.5 to 1.6, and it predicted the changes between one laboratory's films no better than assuming none. In–Zn and In–Ga–Zn oxides read 0.45 to 0.75, and no oxide of Hf or Zr could be checked. Other temperatures are nearly unchecked, and the cold values can be much lower still, as Si₃N₄'s was at 100 K.", "at_300_k_w_per_m_k": 0.752, "along_x_y_and_z_at_300_k_w_per_m_k": [0.728, 0.748, 0.78], "by_temperature_w_per_m_k": {"100 K": 0.402, "150 K": 0.542, "200 K": 0.639, "250 K": 0.706, "300 K": 0.752, "400 K": 0.81, "500 K": 0.842, "600 K": 0.861}}, "dielectric_response": {"method": "Perturbation theory in r²SCAN+rVV10 by our DFT code, on a shifted 2×2×2 mesh, with the ions' part from the harmonic modes at Γ. One soft mode can dominate that part in a cell.", "known_error": "These weren't themselves checked against measurements. In 356 oxide cells both constants were a median 2% above those of a method in VASP, whose static constant erred by about 25% against measured oxides. That one was 1.6 to 1.8 times too high for five of nine films with much La or Zr, and only 0.4 to 0.6 of the four highest measured constants, those of Nb₂O₅, SrTa₂O₆, LaLuO₃ and a bismuth borate.", "electronic_dielectric_constant": 3.67, "static_dielectric_constant": 12.0, "mean_born_charges_e": {"In": 3.26, "Mg": 2.1, "O": -1.98, "Si": 3.15}}, "run_times": ["r²SCAN+rVV10 relaxation, perturbation theory with a field and Allen–Feldman sums in our DFT code (104 atoms): 629 s on 16 vCPUs (AMD EPYC)."]}